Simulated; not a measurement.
{"formula": "MgZn3S4", "space_group": "I-42m", "property": "relaxed structure and formation energy", "method": {"name": "r²SCAN", "program": "dft", "known_error": "On compounds other than oxides and halides in our tests, it missed measured formation enthalpies by 0.06 eV per atom and volumes by 1.6% on average. Its competing phases and elements may have used one too. Put on one zero, their energies agreed within 0.13 meV per atom in nine of ten, but about one magnetic run in fifty ended in another state."}, "notes": ["A learned potential took the relaxation's first steps, and DFT finished it. No distortion of lower symmetry was looked for, except any that an order of spins or orbitals brings, so the crystal may be unstable against one.", "The hull is built from a list of measured and predicted phases of these elements, in the same method. Most of those were relaxed by a learned potential and then loosely by DFT, which in a few left the potential's cell as it was.", "A label such as Zn1 counts that element's sites, in the structure's order.", "The formation energy is relative to hcp Mg, hcp Zn and orthorhombic S₈.", "The gap in r²SCAN is typically 20 to 30% too narrow, by our tests."], "structure": {"cell": {"a": 5.459, "c": 10.907}, "sites": [["Mg", "2a", 0, 0, 0], ["Zn", "2b", 0, 0, 0.5], ["Zn", "4d", 0, 0.5, 0.25], ["S", "8i", 0.2423, 0.2423, 0.3718]], "relaxed_in": "r²SCAN", "before_relaxation": {"source": "a calculated one from the Alexandria database", "space_group": "I-42m", "cell": {"a": 5.508, "c": 11.017}, "sites": [["Mg", "2a", 0, 0, 0], ["Zn", "2b", 0, 0, 0.5], ["Zn", "4d", 0, 0.5, 0.25], ["S", "8i", 0.2428, 0.2428, 0.372]]}}, "values": {"formation_energy_eV_per_atom": -1.139, "energy_above_hull_meV_per_atom": 17, "cohesive_energy_eV_per_atom": 3.38, "band_gap_eV": 3.0, "gap_is_direct": true, "least_direct_gap_eV": 3.0, "density_g_per_cm3": 3.56, "volume_Å3_per_atom": 20.32, "magnetic_order": "none", "dimensions_of_bonding": 3, "is_polar": false, "nearest_neighbours_Å": {"Zn–S": 2.34, "Mg–S": 2.43}, "neighbours": {"Mg": "4 S at 2.43 Å [MgS₄ tetrahedron]", "Zn1": "4 S at 2.34 Å [ZnS₄ tetrahedron]", "Zn2": "4 S at 2.34 Å [ZnS₄ tetrahedron]", "S": "3 Zn at 2.34 Å and 1 Mg at 2.43 Å"}, "shortest_distances_of_other_pairs_Å": {"Mg–Zn": 3.86, "Zn–Zn": 3.86}, "lowest_mixture_of_other_formulas": [{"formula": "ZnS", "space_group": "F-43m", "share_of_atoms": 0.75, "formation_energy_eV_per_atom": -0.982, "structure_is_from": "the Materials Project"}, {"formula": "MgS", "space_group": "Fm-3m", "share_of_atoms": 0.25, "formation_energy_eV_per_atom": -1.677, "structure_is_from": "the Materials Project"}], "energy_above_that_mixture_meV_per_atom": 17}, "measured": ["Measured on Zn0.75Mg0.25S (alloy, P63mc): band gap 3.95 eV (film, 300 K, optical transmission)."], "notes_on_the_results": {"notes": ["Through its 4 S, Mg shares corners with 12 Zn. Through its 4 S, each Zn shares corners with 4 Mg and 8 Zn (Zn–S–Zn 111°).", "Another structure of this formula, one from the Materials Project in space group P-43m, lies 2 meV per atom above the crystal, which counts as a tie, and has nearly the same volume.", "No moments survive from a start with parallel spins.", "The band gap is direct, at Γ."]}, "run_times": {"relaxation_and_ground_state": ["The learned potential PET-MAD, first guess at the structure, which DFT may not use (8 atoms): 12 s on 4 vCPUs (Intel Xeon).", "r²SCAN single point, 2 runs (8 atoms): 9 s (75 k-points, spin-polarised) and 9 s (245 k-points) on 4 vCPUs (AMD EPYC).", "r²SCAN relaxation (8 atoms, 75 k-points, 3 steps): 7 s on 4 vCPUs (AMD EPYC).", "r²SCAN single point with band energies, 2 runs (8 atoms, 75 k-points): 4 s (bands at 3 k-points) and 12 s (bands at 61 k-points) on 4 vCPUs (AMD EPYC).", "Together these used 3.5 vCPU-minutes."]}}